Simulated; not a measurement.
{"formula": "Zr5Fe4Ir", "space_group": "P4/mmm", "property": "plasma frequency and Fermi velocity", "method": {"name": "r²SCAN", "program": "The DFT code and BoltzTraP2 26.3.1", "known_error": "In our tests on 28 metals, its plasma frequencies missed the measured ones by 13% in the median and were mostly too high, most of all in the magnets Fe and FeSn, at 1.7 and 2.6 times the measured."}, "notes": ["BoltzTraP2 interpolated the bands from 814 irreducible k-points. The sums over the Fermi surface are at 300 K, without spin–orbit coupling. The plasma frequency is Drude's, unscreened. All electrons are taken to have one mean free path λ, which isn't calculated. Correlations that make electrons heavier are left out.", "These are the figures of the magnetic order that is given, and can change much with that order.", "The remaining notes are on the crystal's structure and ground state.", "r²SCAN puts the magnetic metals Cr, Fe and Co too low in energy beside many of their compounds, so one that has been made can seem unstable, most of all where that element is among its competing phases.", "r²SCAN can give a metal moments that are too large, or that the real one lacks, and can choose the wrong order."], "caution": "The crystal's structure or ground state is in some doubt; see the notes after the results.", "structure": {"cell": {"a": 3.227, "c": 16.231}, "sites": [["Zr", "1a", 0, 0, 0], ["Zr", "2g", 0, 0, 0.1999], ["Zr", "2g", 0, 0, 0.395], ["Ir", "1d", 0.5, 0.5, 0.5], ["Fe", "2h", 0.5, 0.5, 0.0996], ["Fe", "2h", 0.5, 0.5, 0.3013]], "relaxed_in": "r²SCAN", "starting_structure": "a guess, made by putting other elements into a known structure and scaling its cell"}, "values": {"plasma_frequency_eV": 3.98, "rms_fermi_velocity_1e5_m_per_s": 3.75, "resistivity_times_mean_free_path_1e-16_ohm_m2": 13.3, "lowest_plasma_frequency_eV": 2.12, "highest_plasma_frequency_eV": 4.64, "resistivity_times_mean_free_path_along_best_axis_1e-16_ohm_m2": 9.97, "resistivity_times_mean_free_path_along_worst_axis_1e-16_ohm_m2": 40.9, "spin_polarisation_of_current_percent": 28}, "ground_state": {"method": "r²SCAN", "program": "dft", "energy_above_hull_meV_per_atom": 127, "magnetic_order": "ferrimagnetic", "kind_of_order_is_decided_in_this_method": false}, "notes_on_the_results": {"notes": ["The plasma frequency is 4.64 eV in the ab plane and 2.12 along c, with a root mean square of 3.98.", "The resistivity times λ is 9.97 × 10⁻¹⁶ Ω m² in the ab plane and 40.9 along c, with a harmonic mean of 13.3.", "The mean plasma frequency is 3.18 eV for the majority spin and 2.40 eV for the minority spin, which add in squares. In these sums the two spins have 0.29 and 0.44 states per eV and atom, with root-mean-square velocities of 4.77 and 2.90 × 10⁵ m/s. With one relaxation time, the current's spin polarisation is 28%, in favour of the majority spin.", "The remaining notes are on the crystal's structure and ground state.", "The magnetic order is undecided, since the lowest states are too close to rank with confidence."]}, "run_times": {"this_property": ["r²SCAN single point with band energies, 8 runs (10 atoms, 484 k-points, spin-polarised): from 20 s (bands at 56 k-points) to 35 s (bands at 320 k-points) on 16 vCPUs (AMD EPYC), summing to 3.6 min.", "BoltzTraP2, band interpolation and Boltzmann transport, 4 runs (10 atoms, 22 bands): from 9 s (304 irreducible k-points) to 16 s (814 irreducible k-points) on 4 vCPUs (AMD EPYC), summing to 46 s.", "Together these used 61 vCPU-minutes."]}}